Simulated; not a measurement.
{"formula": "HfCoNiIn", "space_group": "F-43m", "property": "band gap", "method": {"name": "HSE06, without phonons or spin–orbit coupling", "program": "dft", "known_error": "In our tests HSE06 and r²SCAN disagreed on which magnets are half-metals, as on Co₂MnSi and Co₂FeSi, and we have no test of one spin's gap against measurement."}, "notes": ["HSE06 exaggerates a metal's splitting of the spins, and can make a half-metal of one that really has no such gap, or no moments.", "The remaining notes are on the crystal's structure and ground state.", "r²SCAN can give a metal moments that are too large, or that the real one lacks, and can choose the wrong order."], "values": {"band_gap_eV": 0.0, "gap_of_one_spin_eV": 0.77}, "structure": {"cell": {"a": 6.258}, "sites": [["Hf", "4a", 0, 0, 0], ["Co", "4c", 0.25, 0.25, 0.25], ["Ni", "4d", 0.75, 0.75, 0.75], ["In", "4b", 0.5, 0.5, 0.5]], "relaxed_in": "r²SCAN", "starting_structure": "a calculated one from the Open Quantum Materials Database"}, "ground_state": {"method": "r²SCAN", "program": "dft", "energy_above_hull_meV_per_atom": 0, "band_gap_eV": 0.0, "band_gap_with_spin_orbit_eV": 0.0, "magnetic_order": "ferromagnetic"}, "notes_on_the_results": {"notes": ["It is a half-metal in HSE06: the minority spin has a gap of 0.77 eV, with the Fermi level about 0.3 eV above the gap's lower edge.", "In r²SCAN it isn't a half-metal."]}, "run_times": {"this_property": ["HSE06 single point with band energies (4 atoms, 6×6×6 k-mesh, bands at 4 k-points, spin-polarised): 37 s on 16 vCPUs (Intel Xeon).", "HSE06 single point (4 atoms, 6×6×6 k-mesh, spin-polarised): 37 s on 16 vCPUs (Intel Xeon).", "Together these used 20 vCPU-minutes."]}}